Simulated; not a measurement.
{"formula": "Cu5Sn2Te7", "space_group": "C2", "property": "surface energy and work function", "of": {"face": "(0 0 1)", "terminations": ["Cu, with Te at 0.52 Å beneath it as cut", "Te, with Cu at 0.82 Å beneath it as cut"]}, "method": {"name": "r²SCAN+rVV10 on a slab", "program": "dft", "known_error": "In our r²SCAN tests, work functions were 0.2 eV too low on average and up to 0.7 (37 faces of 16 crystals), and five elements' mean surface energies within 21% of measurement; compounds' are untested."}, "notes": ["The surface stress is rough: in our test on one face of a metal, it went from 0.8 to 1.9 N/m with the mesh and the thickness.", "The cut breaks 9.8 Cu–Te (2.55 Å) bonds per nm², for the two new faces together.", "The slab's two sides differ, so its energy and stress are their means, and any pair of numbers is in the order of the terminations.", "The slab is bare and stoichiometric. A learned potential (PET-OMat) chose its cut and starting positions, from which r²SCAN+rVV10 relaxed it, with its middle held. A reconstruction may have been missed, and no other thickness was tried.", "The values leave out spin–orbit coupling."], "caution": "Some of these results are doubtful; see the notes after them.", "structure": {"cell": {"a": 13.514, "b": 6.038, "c": 9.554, "beta": 98.12}, "sites": [["Cu", "2a", 0, 0, 0], ["Cu", "4c", 0.1458, 0.0044, 0.4257], ["Cu", "4c", 0.2145, 0.5006, 0.1419], ["Sn", "4c", 0.0739, 0.4892, 0.7233], ["Te", "2b", 0, 0.7851, 0.5], ["Te", "4c", 0.0832, 0.2317, 0.2074], ["Te", "4c", 0.1482, 0.7694, 0.9451], ["Te", "4c", 0.2249, 0.2293, 0.6378]], "relaxed_in": "r²SCAN+rVV10", "starting_structure": "a calculated one from the Materials Project", "slab": {"atoms": 28, "thickness_A": 18.9, "surface_cell": {"a": 6.04, "b": 7.4, "gamma": 114.1}}}, "values": {"mean_surface_energy_J_per_m2": 0.57, "work_function_eV": [4.64, 5.25], "mean_tensile_surface_stress_averaged_over_directions_N_per_m": 0.2, "outer_atoms_move_out_from_slab_middle_A": [{"Cu": -1.14}, {"Te": -0.07}]}, "ground_state": {"method": "r²SCAN+rVV10", "program": "dft", "energy_above_hull_meV_per_atom": 0, "magnetic_order": "none"}, "notes_on_the_results": {"notes": ["Relaxing forms new Cu–Cu bonds of 2.74 Å.", "It moves Cu atoms by up to 1.4 Å, so the values are of a face that has rearranged, and may no longer end as it was cut.", "Another cut of this face gives 0.57 J/m²."]}, "run_times": {"this_property": ["The learned potential PET-OMat, first guess at the structure, which DFT may not use (14 atoms): 19 s on 4 vCPUs (Intel Xeon).", "The learned potential PET-OMat, screening and relaxations of candidate slabs, 3 runs (at most 112 atoms): from 1.7 min (1 face) to 13 min (19 faces) on 16 vCPUs (AMD EPYC), summing to 17 min.", "r²SCAN+rVV10 relaxation in a fixed cell (42 atoms, 15 k-points, cell with vacuum, 5 steps): 1.9 min on 16 vCPUs (AMD EPYC).", "r²SCAN+rVV10 single point (42 atoms, 32 k-points, cell with vacuum): 7 s on one H100 GPU.", "r²SCAN+rVV10 single point (14 atoms, 608 k-points): 7.6 min on 4 vCPUs (Intel Xeon Platinum 8375C).", "r²SCAN+rVV10 relaxation in a fixed cell, 4 runs (cell with vacuum): from 75 s (28 atoms, 24 k-points, 6 steps) to 2.2 min (56 atoms, 18 k-points, 5 steps) on 16 vCPUs (AMD EPYC), summing to 6.3 min.", "r²SCAN+rVV10 single point, 7 runs: from 36 s (28 atoms, 54 k-points, cell with vacuum) to 2.3 min (56 atoms, 36 k-points, cell with vacuum) on 16 vCPUs (AMD EPYC), summing to 11 min.", "Together these used 10 vCPU-hours and 7 s of an H100.", "These runs were for 5 cuts of its faces together."]}}